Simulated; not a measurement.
{"formula": "Tl6SeI4", "space_group": "P4/mnc", "property": "the gap in a hybrid that is tuned to an exact condition in this crystal", "method": {"name": "an optimally tuned hybrid, starting from the crystal as relaxed in r²SCAN+rVV10", "program": "Our DFT code; Quantum ESPRESSO 7.5 and the patched development version 8.0dev_s227 for the tuning; Wannier90 4.0.3", "run_in": "an optimally tuned hybrid with spin–orbit coupling", "in_general": "It is a PBE-based variant of Wing et al.'s hybrid (arXiv:2012.03278). Exact exchange has a share 1/ε∞ at long range. At short range it is tuned until removing an electron from a valence Wannier function costs its level's depth. Elements beyond Ni bring spin–orbit coupling. On 16 simple solids' measured cells, ours missed measured gaps by 0.13 eV on average, 0.4 at worst, allowing for omitted zero-point motion. Quantum ESPRESSO gives the energies, Wannier90 the function, pydefect the images' term and our DFT code the bands. Our own scripts find the share and the function's level and spread, and take spin–orbit coupling and off-mesh edges from a simpler hybrid.", "caveats": ["With r²SCAN's permittivity in place of a hybrid's, this version's gaps lay 0.1 eV under the published method's on average in 16 solids, and 0.3 eV under at most."]}, "notes": ["The crystal as relaxed in r²SCAN+rVV10 was calculated, with no atom moved, in a hybrid based on PBE whose share of exact exchange changes smoothly with the distance between electrons, from one value to another, and is half-way at 1.3 Å. That distance, set by a range parameter of 0.2 per bohr, is held fixed. Quantum ESPRESSO and Wannier90 tuned the share, and our DFT code gave the bands.", "None of the solids behind this hybrid's stated error has an element beyond Ba, so its error here may be larger."], "caution": "Some of these results are doubtful; see the notes after them.", "structure": {"cell": {"a": 9.126, "c": 9.696}, "sites": [["Tl", "4e", 0, 0, 0.3064], ["Tl", "8h", 0.1106, 0.3181, 0], ["Se", "2a", 0, 0, 0], ["I", "8g", 0.1632, 0.6632, 0.25]], "relaxed_in": "r²SCAN+rVV10", "starting_structure": "a measured one from the Crystallography Open Database"}, "values": {"band_gap_by_the_optimally_tuned_hybrid_in_eV": 1.91, "excess_of_the_least_direct_gap_over_the_band_gap_by_the_optimally_tuned_hybrid_in_eV": 0, "tuned_share_of_exact_exchange_at_short_range_in_%": 26.8, "spread_of_the_Wannier_function_that_it's_tuned_on_in_Å²": 8.15}, "notes_on_the_results": {"notes": ["At long range the share is 14.2%, the inverse of the electronic permittivity, which by perturbation theory in r²SCAN is 7.04, the mean of the principal values 6.83, 6.83 and 7.46.", "The share at short range was tuned on a Wannier function of the topmost isolated valence bands (15 per formula unit). Of the functions nearest to Se, which make up 43% of the levels near the valence top, it had the highest mean level in a first trial. Its centre is at Se, and its spread is 8.15 Å². The functions nearest to I make up 57%, and tuning on one of them could move the gap by a few tenths of an eV or more.", "In exact theory, taking an electron out of the highest filled level costs just that level's depth. A solid's bands are too spread out to show whether a hybrid obeys this, so it is asked of the function. In a cell of 44 atoms, with 0.25 eV added for the hole's periodic images, taking the electron out cost 0.01 eV more than the depth at a share of 26%, and 0.05 eV less than the depth at a share of 30%. A straight line through those gives the tuned share, 26.8%. An error of a tenth in the images' term would move that by 1.7 points.", "Band gap in the tuned hybrid, with spin–orbit coupling: 1.91 eV, direct, at Γ. Without the coupling the band gap is 2.16 eV. The change that the coupling makes was found on a coarser k-mesh."]}, "run_times": {"this_calculation": ["Our DFT code, r²SCAN DFPT permittivity and Born charges with their ground state (22 atoms, 3×3×3 k-mesh, 5×5×5 k-mesh for the density and further k-points of its own for the field's response): 4.3 min on 16 vCPUs (AMD EPYC).", "pydefect, image-charge correction: 2 s on 4 vCPUs (Intel Xeon).", "Our DFT code, PBE-based global hybrid single point with band energies (22 atoms, 3×3×3 k-mesh, bands at 2 k-points): 98 s on 32 vCPUs (AMD EPYC).", "Our DFT code, PBE-based global hybrid single point with band energies (22 atoms, 4 k-points, bands at 1 k-point): 62 s on 16 vCPUs (AMD EPYC).", "Our DFT code, range-separated hybrid single point (22 atoms, 3×3×3 k-mesh): 83 s on 32 vCPUs (AMD EPYC).", "Our DFT code, range-separated hybrid single point (22 atoms, 4 k-points): 51 s on 16 vCPUs (AMD EPYC).", "Our DFT code, r²SCAN+SOC single point with band energies (22 atoms, 8 k-points, with a search for the band edges over many further k-points): 53 s on 16 vCPUs (Intel Xeon).", "Our DFT code, PBE-based global hybrid+SOC single point (22 atoms, 4 k-points): 12 min on 32 vCPUs (AMD EPYC)."]}}